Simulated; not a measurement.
{"formula": "LuCoSi", "space_group": "Pnma", "property": "relaxed structure and formation energy", "method": {"name": "r²SCAN", "program": "dft", "known_error": "On magnetic metals in our tests, it missed measured formation enthalpies by 0.08 eV per atom and volumes by 2% on average. Its competing phases and elements may have used one too. Put on one zero, their energies agreed within 0.13 meV per atom in nine of ten, but about one magnetic run in fifty ended in another state."}, "notes": ["A learned potential took the relaxation's first steps, and DFT finished it. No distortion of lower symmetry was looked for, except any that an order of spins or orbitals brings, so the crystal may be unstable against one.", "The hull is built from a list of measured and predicted phases of these elements, in the same method. Most of those were relaxed by a learned potential and then loosely by DFT, which in a few left the potential's cell as it was.", "In our tests the cohesive energies of 22 transition metals missed by 0.4 eV per atom on average, and a compound carries its elements' errors in proportion.", "The states at the Fermi level are averaged over about 0.1 eV.", "The formation energy is relative to hcp Lu (ferromagnetic in r²SCAN, unlike the real metal; the moments lower it by about 25 meV per atom), ferromagnetic fcc Co (lower in r²SCAN than its usual form) and diamond Si.", "r²SCAN puts the magnetic metals Cr, Fe and Co too low in energy beside many of their compounds, so one that has been made can seem unstable, most of all where that element is among its competing phases. In our tests, the formation energies of CoSb, Co₂P, Zr₂Co, HfCo₂, FeGe, FeSi and Cr₃Si lay about 0.1 to 0.2 eV per atom above measured ones, but those of Pt's alloys with Cr or Fe (CrPt₃, FePt, FePt₃ and Fe₃Pt) lay about as far below.", "r²SCAN can give a metal moments that are too large, or that the real one lacks, and can choose the wrong order."], "structure": {"cell": {"a": 6.66, "b": 4.096, "c": 6.905}, "sites": [["Lu", "4c", 0.0131, 0.25, 0.1946], ["Co", "4c", 0.3445, 0.25, 0.9337], ["Si", "4c", 0.1992, 0.25, 0.603]], "relaxed_in": "r²SCAN", "before_relaxation": {"source": "a calculated one from the Materials Project", "space_group": "Pnma", "cell": {"a": 6.697, "b": 4.103, "c": 6.959}, "sites": [["Lu", "4c", 0.0136, 0.25, 0.1927], ["Co", "4c", 0.3524, 0.25, 0.9405], ["Si", "4c", 0.1994, 0.25, 0.6079]]}}, "values": {"formation_energy_eV_per_atom": -0.714, "energy_above_hull_meV_per_atom": 0, "cohesive_energy_eV_per_atom": 5.29, "band_gap_eV": 0.0, "states_at_fermi_level_per_eV_per_atom": 0.58, "unenhanced_sommerfeld_coefficient_mJ_per_K2_per_mol_of_atoms": 1.36, "density_g_per_cm3": 9.24, "volume_Å3_per_atom": 15.7, "magnetic_order": "antiferromagnetic", "kind_of_order_is_decided_in_this_method": true, "net_moment_μB_per_formula_unit": 0.0, "dimensions_of_bonding": 3, "is_polar": false, "nearest_neighbours_Å": {"Co–Si": 2.38, "Lu–Co": 2.8}, "neighbours": {"Lu": "6 Co (3 at 2.80, 1 at 2.85 and 2 at 3.26 Å), 6 Si at 2.85 to 3.08 Å and 4 Lu (2 at 3.38 and 2 at 3.42 Å)", "Co": "4 Si (3 at 2.38 and 1 at 2.48 Å), 6 Lu (3 at 2.80, 1 at 2.85 and 2 at 3.26 Å) and 2 Co at 3.05 Å", "Si": "4 Co (3 at 2.38 and 1 at 2.48 Å) and 6 Lu at 2.85 to 3.08 Å"}, "shortest_distances_of_other_pairs_Å": {"Si–Si": 3.64}, "lowest_mixture_of_other_formulas": [{"formula": "Lu3Co2Si3", "space_group": "Cmcm", "share_of_atoms": 0.667, "formation_energy_eV_per_atom": -0.761, "structure_is_from": "the Materials Project"}, {"formula": "LuCo2Si2", "space_group": "I4/mmm", "share_of_atoms": 0.208, "formation_energy_eV_per_atom": -0.751, "structure_is_by_analogy": true}, {"formula": "LuCo2", "space_group": "Fd-3m", "share_of_atoms": 0.125, "formation_energy_eV_per_atom": -0.2, "structure_is_from": "the Materials Project"}], "energy_above_that_mixture_meV_per_atom": -25}, "notes_on_the_results": {"notes": ["Another structure of this formula, one built by analogy with a form of TbCoSi, in space group P4/nmm, lies 3 meV per atom above the crystal, which counts as a tie, and its volume is about 3% larger.", "The relaxed crystal is itself among the listed phases, one from the Materials Project, and the Materials Project or the COD lists a sample in its space group."]}, "run_times": {"relaxation_and_ground_state": ["r²SCAN single point, 6 runs (12 atoms): from 16 s (224 k-points, light settings) to 82 s (224 k-points, spin-polarised, light settings) on 4 vCPUs (AMD EPYC), summing to 3.5 min.", "r²SCAN single point, 18 runs (spin-polarised): from 10 s (12 atoms, 240 k-points, light settings) to 57 s (24 atoms, 252 k-points) on 16 vCPUs (AMD EPYC), summing to 7.9 min.", "r²SCAN relaxation, 5 runs (spin-polarised): from 22 s (12 atoms, 192 k-points, 6 steps) to 56 s (24 atoms, 96 k-points, 5 steps) on 16 vCPUs (AMD EPYC), summing to 2.8 min.", "r²SCAN single point (12 atoms, 224 k-points, spin-polarised, light settings): 2.1 min on 16 vCPUs (AMD EPYC).", "r²SCAN single point with band energies (12 atoms, 504 k-points, bands at 336 k-points, spin-polarised): 58 s on 16 vCPUs (AMD EPYC).", "Together these used 3.9 vCPU-hours."]}}